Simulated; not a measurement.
{"formula": "Y11Nb3O24", "space_group": "P1", "property": "spin–orbit splittings at the band edges", "method": {"name": "r²SCAN with spin–orbit coupling", "program": "dft", "known_error": "In our tests on 11 semiconductors with no atom heavier than tellurium, r²SCAN's split-off energies were typically 5% under the measured ones (in Carrier and Wei, arXiv:cond-mat/0403409), while its gaps are usually too narrow, and its spin splittings have had only one test against measurement (Sakano et al., arXiv:1205.3005)."}, "notes": ["The bands, and so the gap, were made self-consistent with spin–orbit coupling, with no atom moved.", "Coordinates of k are in the reciprocal axes of the conventional cell.", "The remaining notes are on the crystal's structure and ground state.", "In a wide-gap oxide of Ti, V, Nb, Ta, Mo or W, the gap in r²SCAN is typically 0 to 15% below the measured edge of absorption, by our tests."], "structure": {"cell": {"a": 8.298, "b": 8.341, "c": 8.4, "alpha": 70.84, "beta": 72.43, "gamma": 71.55}, "sites": [["Y", "1a", 0, 0, 0], ["Y", "1a", 0.0204, 0.8065, 0.6688], ["Y", "1a", 0.1928, 0.3597, 0.8846], ["Y", "1a", 0.2224, 0.1716, 0.547], ["Y", "1a", 0.3222, 0.9756, 0.2096], ["Y", "1a", 0.4964, 0.4984, 0.4829], ["Y", "1a", 0.5272, 0.3044, 0.1543], ["Y", "1a", 0.6888, 0.8657, 0.3792], ["Y", "1a", 0.715, 0.6658, 0.0452], ["Y", "1a", 0.8331, 0.4644, 0.6923], ["Y", "1a", 0.8868, 0.1964, 0.3512], ["Nb", "1a", 0.1001, 0.5956, 0.2815], ["Nb", "1a", 0.4001, 0.6835, 0.8271], ["Nb", "1a", 0.6059, 0.0815, 0.7666], ["O", "1a", 0.0108, 0.3782, 0.4073], ["O", "1a", 0.034, 0.2408, 0.7827], ["O", "1a", 0.0963, 0.1706, 0.1104], ["O", "1a", 0.1175, 0.0065, 0.4537], ["O", "1a", 0.1865, 0.802, 0.1727], ["O", "1a", 0.2107, 0.8894, 0.7831], ["O", "1a", 0.2713, 0.5255, 0.0262], ["O", "1a", 0.2862, 0.5992, 0.6936], ["O", "1a", 0.3163, 0.4416, 0.3597], ["O", "1a", 0.3969, 0.2278, 0.6747], ["O", "1a", 0.4436, 0.0749, 0.354], ["O", "1a", 0.4725, 0.1635, 0.9811], ["O", "1a", 0.5074, 0.8576, 0.8767], ["O", "1a", 0.5357, 0.7502, 0.2789], ["O", "1a", 0.5816, 0.6678, 0.6145], ["O", "1a", 0.6076, 0.5138, 0.9248], ["O", "1a", 0.6816, 0.417, 0.2542], ["O", "1a", 0.6988, 0.2913, 0.6364], ["O", "1a", 0.7441, 0.9874, 0.5636], ["O", "1a", 0.777, 0.0915, 0.1902], ["O", "1a", 0.8136, 0.9446, 0.8689], ["O", "1a", 0.9042, 0.7136, 0.1715], ["O", "1a", 0.9418, 0.5673, 0.8504], ["O", "1a", 0.9678, 0.6764, 0.486]], "relaxed_in": "r²SCAN", "starting_structure": "a guess, made by putting other elements into another crystal's structure, and relaxing or resizing it with learned potentials"}, "values": {"r²SCAN_gap_without_the_coupling_eV": 3.73, "r²SCAN_gap_with_the_coupling_eV": 3.73, "valence_top_at": "near k = (0.04, 0.54, 0.37)", "conduction_bottom_at": "zone-boundary point k = (0.5, 0, 0.5)", "valence_spin_splitting_meV": 4, "valence_spin_splitting_coefficient_α_eV_Å": "under 0.05", "conduction_spin_splitting_meV": 0, "conduction_spin_splitting_coefficient_α_eV_Å": "under 0.05"}, "ground_state": {"method": "r²SCAN", "program": "dft", "energy_above_hull_meV_per_atom": 0, "magnetic_order": "none"}, "notes_on_the_results": {"notes": ["Without the coupling, neither edge is a threefold level that lies clear of the other bands, so no split-off energy is given.", "Spins at the valence edge: the band's two branches lie 4.2 meV apart. The edge lies 0.124 Å⁻¹ from the zone-boundary point k = (0, 0.5, 0.5), where time reversal makes them meet, and 3.5 meV higher than the band there. Near that point they have no splitting that is linear in k, or one with a coefficient under 0.05 eV Å. The fit gives about 0.036, which is too small to be resolved here.", "Spins at the conduction edge: the band's two branches lie within 1 meV of each other. Near the zone-boundary point k = (0.5, 0, 0.5) they have no splitting that is linear in k, or one with a coefficient under 0.05 eV Å. The fit gives about 0.028, which is too small to be resolved here."]}, "run_times": {"this_property": ["r²SCAN+SOC single point with band energies (38 atoms, 3×3×3 k-mesh, with a search for the band edges over many further k-points): 3.4 min on 16 vCPUs (AMD EPYC)."]}}